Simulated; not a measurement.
{"formula": "Ca2NpO5", "space_group": "C2/c", "property": "relaxed structure and formation energy", "method": {"name": "r²SCAN", "program": "dft", "known_error": "On compounds of Pa to Cm in our tests, with or without rVV10, it missed over 50 measured formation enthalpies by 0.07 to 0.08 eV per atom and 147 volumes by 2.2% on average."}, "notes": ["A learned potential took the relaxation's first steps, and DFT finished it. No distortion of lower symmetry was looked for, except any that an order of spins or orbitals brings, so the crystal may be unstable against one.", "The values with spin–orbit coupling rest on a further run, with no atom moved and the spins started along c. All the others leave it out. With Pa to Cm we haven't tested the coupling's effect on the formation energy against measurement, and it can differ much between functionals and between programs.", "The hull is built from a list of measured and predicted phases of these elements, in the same method. Most of those were relaxed by a learned potential and then loosely by DFT, which in a few left the potential's cell as it was.", "In our tests the cohesive energies of Th to Cm missed by up to 1 eV per atom.", "A label such as O1 counts that element's sites, in the structure's order.", "The formation energy is relative to fcc Ca, α-Np and O₂ molecules.", "A partly filled 5f shell has several states in r²SCAN, and a calculation can end in one that is up to 0.1 eV per atom above the lowest, with another gap and another ranking of the magnetic orders.", "The moments on neptunium are the spins alone, without the orbital moment, which opposes the spin and is usually as large or larger. The real moments on neptunium, and their order, may be quite different, or they may vanish.", "Neptunium has no stable isotope, so this crystal is radioactive.", "With spin–orbit coupling a gap in r²SCAN is usually too narrow, so it needn't be nearer the real one than the gap without.", "r²SCAN can choose the wrong magnetic order, or give one to a crystal that really has none."], "caution": "Some of these results are doubtful; see the notes after them.", "structure": {"cell": {"a": 11.9, "b": 5.603, "c": 7.922, "beta": 114.46}, "sites": [["Ca", "8f", 0.1375, 0.4996, 0.2563], ["Np", "4a", 0, 0, 0], ["O", "4e", 0, 0.1843, 0.25], ["O", "8f", 0.072, 0.3088, 0.9604], ["O", "8f", 0.1667, 0.1393, 0.6436]], "relaxed_in": "r²SCAN", "before_relaxation": {"source": "a calculated one from the Alexandria database", "space_group": "C2/c", "cell": {"a": 11.964, "b": 5.648, "c": 7.983, "beta": 113.9}, "sites": [["Ca", "8f", 0.1376, 0.4998, 0.2539], ["Np", "4a", 0, 0, 0], ["O", "4e", 0, 0.1829, 0.25], ["O", "8f", 0.0721, 0.3084, 0.9598], ["O", "8f", 0.1667, 0.1384, 0.6419]]}}, "values": {"formation_energy_eV_per_atom": -3.29, "energy_above_hull_meV_per_atom": 13, "cohesive_energy_eV_per_atom": 6.13, "band_gap_eV": 1.93, "gap_is_direct": true, "least_direct_gap_eV": 1.93, "density_g_per_cm3": 5.49, "volume_Å3_per_atom": 15.02, "magnetic_order": "ferromagnetic", "kind_of_order_is_decided_in_this_method": false, "net_moment_μB_per_formula_unit": 1.0, "formation_energy_with_spin_orbit_eV_per_atom": -3.325, "band_gap_with_spin_orbit_eV": 1.61, "dimensions_of_bonding": 3, "is_polar": false, "nearest_neighbours_Å": {"Np–O": 1.99, "Ca–O": 2.26}, "neighbours": {"Ca": "6 O at 2.26 to 2.60 Å [CaO₆ octahedron, uneven bonds, angles 69 to 120°]", "Np": "6 O (2 at 1.99, 2 at 2.01 and 2 at 2.23 Å) [NpO₆ octahedron, uneven bonds, angles 84 to 96°]", "O1": "2 Np at 2.23 Å and 2 Ca at 2.39 Å", "O2": "1 Np at 2.01 Å and 3 Ca (1 at 2.33, 1 at 2.39 and 1 at 2.60 Å)", "O3": "1 Np at 1.99 Å and 2 Ca at 2.26 and 2.30 Å"}, "shortest_distances_of_other_pairs_Å": {"Ca–Ca": 3.23, "Ca–Np": 3.45, "Np–Np": 3.96}, "lowest_mixture_of_other_formulas": [{"formula": "Ca3NpO6", "space_group": "R-3", "share_of_atoms": 0.625, "formation_energy_eV_per_atom": -3.33, "structure_is_by_analogy": true}, {"formula": "CaNpO4", "space_group": "P2_1/c", "share_of_atoms": 0.375, "formation_energy_eV_per_atom": -3.252, "structure_is_from": "Alexandria"}], "energy_above_that_mixture_meV_per_atom": 12}, "notes_on_the_results": {"notes": ["The lowest orders that were compared lie within 1 meV per magnetic atom of each other, so in this method the crystal would order only below about 10 K, if at all, unless other pairs of spins couple more strongly.", "Through its 6 O, Ca shares a face with 1 Ca, edges with 1 Ca and 2 Np, and corners with 4 Ca (Ca–O–Ca 114 to 118°) and 3 Np. Through its 6 O, Np shares edges with 4 Ca, and corners with 6 Ca and 2 Np (Np–O–Np 125°).", "The crystal lies 13 meV per atom above another structure of this formula, one built by analogy in space group P2_1/c. That structure has a formation energy of −3.302 eV per atom and 14.4 Å³ per atom, and is listed with 32 atoms in its primitive cell. On its own mesh of k-points, that structure's gap is 1.9 eV in r²SCAN (a full calculation may find another magnetic order, and a gap that differs by about 1 eV).", "The magnetic order is undecided, since the lowest states are too close to rank with confidence.", "The gap depends on the order: in r²SCAN and on the same k-points, another state, with opposed spins and no net moment, has a gap that is 0.11 eV wider.", "The band gap is direct, at the zone-boundary point k = (1, 0, 0). Both edges of the gap belong to the majority spin. The valence bands are as high at Γ, to within 0.01 eV. r²SCAN puts the filled 5f levels of neptunium too high and the empty ones too low, so the real gap may be much wider than r²SCAN's, as it was by 1.5 to 2 eV in our tests of three dioxides. Here k is in the reciprocal axes of the conventional cell."]}, "run_times": {"relaxation_and_ground_state": ["The learned potential PET-OMat, first guess at the structure, which DFT may not use (16 atoms): 7 s on 4 vCPUs (Intel Xeon).", "r²SCAN single point, 7 runs: from 11 s (16 atoms, 30 k-points, light settings) to 74 s (32 atoms, 15 k-points, spin-polarised, light settings) on 4 vCPUs, summing to 3.5 min.", "r²SCAN single point, 15 runs (spin-polarised): from 13 s (32 atoms, 18 k-points, light settings) to 71 s (16 atoms, 200 k-points) on 16 vCPUs, summing to 8.9 min.", "r²SCAN relaxation (16 atoms, 45 k-points, spin-polarised, 7 steps): 52 s on 16 vCPUs (Intel Xeon).", "r²SCAN single point with band energies, 2 runs (16 atoms, 200 k-points, spin-polarised): 37 s (bands at 93 k-points) and 51 s (bands at 26 k-points) on 16 vCPUs (Intel Xeon).", "r²SCAN single point with band energies (16 atoms, 30 k-points, bands at 16 k-points, spin-polarised): 23 s on 4 vCPUs (AMD EPYC).", "r²SCAN+SOC single point with band energies, 2 runs (16 atoms, 30 k-points): 1.8 min (bands at 16 k-points) and 4.5 min (with a search for the band edges over many further k-points) on 16 vCPUs (Intel Xeon).", "Together these used 4.9 vCPU-hours."]}}